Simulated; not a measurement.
{"formula": "MgRu2Zn", "space_group": "P4mm", "property": "electric field gradients and quadrupole couplings", "method": {"name": "r²SCAN", "program": "dft", "known_error": "In our tests on 74 crystals, 83 quadrupole couplings of various elements lay typically 10% from the measured ones, and within 25% four times in five, though small ones can be far off."}, "notes": ["The gradients are for atoms at rest. Vzz is the tensor's principal value of largest size. A coupling is the size of eQVzz/h, for the isotope's tabulated quadrupole moment Q (Stone, IAEA, INDC(NDS)-0833, 2021). A site's number counts its element's sites in the structure's order."], "caution": "Some of these results are doubtful; see the notes after them.", "structure": {"cell": {"a": 2.93, "c": 6.751}, "sites": [["Mg", "1a", 0, 0, 0], ["Ru", "1a", 0, 0, 0.4898], ["Ru", "1b", 0.5, 0.5, 0.2609], ["Zn", "1b", 0.5, 0.5, 0.7237]], "relaxed_in": "r²SCAN", "starting_structure": "a calculated one from the Alexandria database"}, "values": {"sites": {"Mg": {"Vzz_1e21_V_per_m2": 0.46, "asymmetry": 0.0, "isotope": "25Mg", "quadrupole_coupling_size_MHz": 2.21, "highest_NQR_line_MHz": 0.662}, "Ru1": {"Vzz_1e21_V_per_m2": -4.89, "asymmetry": 0.0, "isotope": "101Ru", "quadrupole_coupling_size_MHz": 54.4, "highest_NQR_line_MHz": 16.3}, "Ru2": {"Vzz_1e21_V_per_m2": -1.11, "asymmetry": 0.0, "isotope": "101Ru", "quadrupole_coupling_size_MHz": 12.3, "highest_NQR_line_MHz": 3.7}, "Zn": {"Vzz_1e21_V_per_m2": 2.49, "asymmetry": 0.0, "Vzz_axis": "along c", "isotope": "67Zn", "quadrupole_coupling_size_MHz": 7.34, "highest_NQR_line_MHz": 2.2}}}, "ground_state": {"method": "r²SCAN", "program": "dft", "energy_above_hull_meV_per_atom": 89, "magnetic_order": "none"}, "notes_on_the_results": {"notes": ["At Mg, Ru1 and Ru2, a coarser mesh of k-points may change the gradient by up to a quarter, or by 0.04 × 10²¹ V/m² where it is small."]}, "run_times": {"this_property": ["r²SCAN single point with electric field gradients (4 atoms, 17,248 k-points): 61 s on 16 vCPUs (Intel Xeon).", "r²SCAN single point with electric field gradients (4 atoms, 7,056 k-points): 79 s on 4 vCPUs (Intel Xeon).", "Together these used 22 vCPU-minutes."]}}